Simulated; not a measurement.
{"step": "Me-amd* + CH3OH* → HMe-amd* + CH3O*", "abbreviations": {"HMe-amd": "N,N'-dimethylacetamidine, C4H10N2", "Me-amd": "N,N'-dimethylacetamidinate, C4H9N2"}, "face": "Ru(10-11)", "about": "Part of a network of reactions for the thermal atomic layer deposition of Ru on itself. The slab was cut from the crystal at rev-vdW-DF2's lattice (a = 2.711, c = 4.276 Å), and is 6.5 Å thick, with its lowest 50% of atoms held. In rev-vdW-DF2 its surface energy is 10% above that of the lowest face that was tried, (0001). In rev-vdW-DF2's tests of this slab with Cl, CO and an adatom, a finer k-mesh than the energies' moved an energy of adsorption by up to 0.02 eV (1.0%), a wider cell (where the site was the same) by 0.008 eV (0.4%), and more held layers by 0.09 eV (4.8%), where the percentages are of those energies' mean size.", "method": "Plane-wave PAW DFT in our DFT code. rev-vdW-DF2 made the structures and vibrations, from starts that learned potentials proposed, and r²SCAN+rVV10, optB88-vdW and RPBE are single points on those structures. optB88-vdW is close kin to rev-vdW-DF2, so their agreement shows little, and RPBE has no dispersion, so it binds large fragments too weakly. A star marks what is adsorbed. Each fragment is alone in its cell on a clean face, where a film that grows is crowded and rough. Energies are electronic, with no zero-point energy unless they say so. The slab is Ru56, with its lowest 28 atoms held, in a cell of 0.93 nm² by 25 Å, with a dipole correction. Its k-mesh is 2×2 shifted for structures and 3×3 for energies, which are extrapolated from a Gaussian smearing of 0.2 eV. Each energy had a search for lower electronic states. rev-vdW-DF2's also tested for a magnet, and the other methods have spin only where it found one. Wavenumbers are with the slab held still, so by the reduced mass the stretch of a bond to one of its atoms is too low, by up to about half where that atom is much the lighter. Reactants and products are each at their lowest found, and apart, from runs that aren't among those timed here. Atoms count as bonded within 1.22 times the sum of their covalent radii plus 0.1 Å, and hollows of different stacking aren't told apart.", "search": "The learned potential PET-MAD began 18 scans and 40 guesses with the bonds half made, and refined the lowest, which it also tried at 24 other places. Another learned potential climbed from 32 copies of the lowest tops. DFT tried 2 of the lowest paths, and a lower one may exist. Moves between sites and conformers are taken to be faster than the step. One calculator jumped between all these structures, which is the likely cause of any warning on its trajectory's energy.", "known_errors": ["Against 15 barriers of small molecules on Ru, Rh, Ir and NiAl, derived from measurements (three are those of functionals that match molecular beams, one of them RPBE), the mean absolute error was 0.41 eV (46% of the mean size) in rev-vdW-DF2, 0.50 (55%) in r²SCAN+rVV10, 0.35 (39%) in optB88-vdW and 0.16 (18%) in RPBE. On average rev-vdW-DF2 put the 7 from the gas 0.56 eV (77%) too low, the 5 splittings on the surface 0.29 eV (31%) too low and the 3 recombinations 0.28 eV (22%) too high. In rev-vdW-DF2, 29 differences between them of over 0.2 eV (0.87 on average) were 58% off, and 86% had the right sign. So rev-vdW-DF2 missed our pass mark (0.2 eV and 25%, with differences under 50% off and 85% right in sign). RPBE met it. Trends between faces are barely tested. No measured case had a halogen, a precursor or a large ligand, or was on Mo or a silicide.", "A random 162 steps were searched again on PET-MAD alone, about three times as hard and from another seed. In rev-vdW-DF2 its top was over 0.1 eV lower (about 14% of a typical barrier) in 24, and that much higher in 11. Only 10 of the lower ones were converged saddles that lead to the products, and those were at most 0.5 eV lower.", "As a test of the program alone, VASP made r²SCAN+rVV10 single points on the same structures for 1099 steps of smaller fragments without spin. Its barriers differed from our DFT code's by a mean 0.004 eV (0.6% of their mean size), and by at most 0.03."], "outcome": "The top is a saddle that was converged on DFT's forces, with a negative curvature along its mode. DFT relaxations from its two sides gave the structures before and after it. Those could stop at 0.05 eV/Å, so either may be a shelf and no true minimum.", "top_above_the_reactants_eV": {"rev-vdW-DF2": 0.37, "r²SCAN+rVV10": 0.39, "optB88-vdW": 0.36, "RPBE": 0.57, "range": "0.21 eV, 50% of their mean size (0.03 eV without RPBE)"}, "reaction_energy_eV": {"rev-vdW-DF2": -0.47, "r²SCAN+rVV10": -0.51, "optB88-vdW": -0.46, "RPBE": -0.32, "range": "0.19 eV, 43% of their mean size (0.05 eV without RPBE)", "signs": "agree"}, "rates": {"about": "By transition-state theory, at kT/h over the highest in free energy of the top and the two sides, with no tunnelling, diffusion or count of equivalent paths. Where two fragments meet, a constant is per site, and is to be multiplied by both coverages. The adsorbate's atoms vibrate harmonically on a rigid slab, with imaginary modes and those under 50 cm⁻¹ raised to that, which understates the entropy of what is loosely bound.", "°C": [200, 300, 400], "forward": {"rev-vdW-DF2_zero_point_change_to_the_top_eV": -0.12, "rev-vdW-DF2_prefactor_over_the_top_at_300_°C_per_s": "6.5e+11", "log10_rate_constant_per_s": {"rev-vdW-DF2": [9.2, 9.6, 10.0], "r²SCAN+rVV10": [9.0, 9.5, 9.8], "optB88-vdW": [9.3, 9.8, 10.1], "RPBE": [7.0, 7.9, 8.4], "range": [2.3, 1.9, 1.7], "range_without_RPBE": [0.3, 0.3, 0.3]}}, "backward": {"rev-vdW-DF2_zero_point_change_to_the_top_eV": -0.17, "rev-vdW-DF2_prefactor_over_the_top_at_300_°C_per_s": "5.1e+12", "log10_rate_constant_per_s": {"rev-vdW-DF2": [5.5, 6.8, 7.7], "r²SCAN+rVV10": [4.9, 6.3, 7.3], "optB88-vdW": [5.7, 7.0, 7.9], "RPBE": [4.9, 6.3, 7.3], "range": [0.8, 0.7, 0.6], "range_without_RPBE": [0.8, 0.7, 0.6]}}}, "in_rev-vdW-DF2": {"apart": {"Me-amd*": "N to 2 Ru (×2); C to 2 Ru", "CH3OH*": "O to 1 Ru", "HMe-amd*": "N to 2 Ru; C to 1 Ru; N to 1 Ru", "CH3O*": "O to 3 Ru"}, "along_the_path": {"before": {"eV_against_the_top_on_the_structures_mesh": -0.01, "parting_O20–H21_Å": 1.06, "forming_N5–H21_Å": 1.54, "bonded": "N to 1 Ru; C to 1 Ru; N to 2 Ru; O to 1 Ru"}, "top": {"eV_against_the_top_on_the_structures_mesh": 0.0, "parting_O20–H21_Å": 1.16, "forming_N5–H21_Å": 1.35, "bonded": "N to 1 Ru; C to 1 Ru; N to 2 Ru; O to 1 Ru"}, "after": {"eV_against_the_top_on_the_structures_mesh": -0.54, "parting_O20–H21_Å": 2.25, "forming_N5–H21_Å": 1.03, "bonded": "N to 1 Ru; C to 1 Ru; N to 2 Ru; O to 2 Ru"}}, "at_the_top": {"bonds_to_the_slab_Å": {"N5–Ru(s)": [2.1], "C6–Ru(s)": [2.21], "N11–Ru(s)": [2.1, 2.13], "O20–Ru(s)": [2.13]}, "own_bonds_Å": {"C1–N5": 1.47, "N5–C6": 1.43, "C6–C7": 1.51, "C6–N11": 1.4, "N11–C12": 1.47, "C16–O20": 1.43, "N5–H21": 1.35, "O20–H21": 1.16}, "bader_charge_e": -0.71, "bader_charges_e": {"C1": 0.31, "N5": -1.03, "C6": 0.61, "C7": 0.03, "N11": -1.02, "C12": 0.31, "C16": 0.48, "O20": -1.07}, "work_function_eV": {"clean": 5.2, "with_it": 3.69}, "d_band_centre_of_the_bonded_atoms_when_clean_eV": -1.38, "largest_move_of_a_slab_atom_Å": 0.16, "wavenumbers_cm-1": "657i 52 101 112 125 141 153 162 172 196 228 254 263 278 317 335 346 373 392 483 496 556 624 769 917 998 1010 1015 1067 1072 1078 1093 1117 1119 1134 1222 1268 1344 1349 1379 1386 1398 1402 1406 1410 1414 1418 1425 1432 1446 1522 2843 2844 2884 2892 2896 2929 2931 2951 2979 2982 3011 3043", "structure_Å": "C1 0.00 0.00 2.58; H2 0.15 0.08 3.67; H3 -0.22 -1.05 2.32; H4 -0.89 0.61 2.33; N5 1.15 0.54 1.84; C6 2.40 -0.11 2.04; C7 2.53 -1.09 3.18; H8 1.73 -1.84 3.13; H9 2.47 -0.59 4.16; H10 3.48 -1.64 3.12; N11 3.51 0.67 1.68; C12 4.63 0.78 2.63; H13 5.01 -0.20 2.95; H14 5.45 1.33 2.15; H15 4.30 1.36 3.51; C16 1.42 3.85 2.84; H17 2.51 3.94 2.65; H18 1.26 3.43 3.85; H19 0.98 4.86 2.79; O20 0.80 3.01 1.88; H21 1.07 1.89 1.97; Ru(s) 1.02 0.56 -0.26; Ru(s) 3.31 -0.80 0.15; Ru(s) 3.34 1.97 0.04; Ru(s) 1.05 3.31 -0.22"}}, "run_times": ["a search for a fragment's poses with the learned potential PET-MAD (71 atoms): 918 s on 16 vCPUs (Intel Xeon).", "a search for a step's saddles with the learned potential PET-MAD (77 atoms): 1,111 s on 16 vCPUs (AMD EPYC).", "rev-vdW-DF2 search for a saddle and its ends in our DFT code, with the learned potential PET-MAD choosing the steps, 2 runs (77 atoms): 93 to 596 s each on 16 vCPUs (AMD EPYC).", "rev-vdW-DF2 relaxation of a slab in our DFT code (56 atoms): 27 s on 16 vCPUs (AMD EPYC).", "rev-vdW-DF2 single point on a slab in our DFT code, with a search for lower electronic states, 3 runs (56 to 77 atoms): 19 to 428 s each on 16 vCPUs (AMD EPYC).", "r²SCAN+rVV10 single point on a slab in our DFT code, with a search for lower electronic states, 2 runs (56 to 77 atoms): 107 to 153 s each on 16 vCPUs (AMD EPYC).", "optB88-vdW single point on a slab in our DFT code, with a search for lower electronic states, 2 runs (56 to 77 atoms): 68 to 86 s each on 16 vCPUs (Intel Xeon).", "RPBE single point on a slab in our DFT code, with a search for lower electronic states, 2 runs (56 to 77 atoms): 29 to 80 s each on 16 vCPUs (AMD EPYC, Intel Xeon).", "searches for saddles and their ends with a learned potential, and not DFT (77 atoms): 31 s on one shared H100.", "rev-vdW-DF2 force constants of an adsorbate by finite differences in our DFT code, 4 runs (77 atoms): 360 to 1,481 s each on 16 vCPUs (AMD EPYC, Intel Xeon)."]}